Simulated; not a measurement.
{"formula": "(NH4)2(N2H6)(SO4)2", "space_group": "P-1", "property": "orbital make-up of the electronic states", "method": {"name": "r²SCAN+rVV10, with Löwdin's projections of the states", "program": "our DFT code", "known_error": "In our tests on 61 crystals, our DFT code and VASP agreed within 0.05 eV on a centre and 1 point on a share nine times in ten, but another choice of orbitals often changes a share by 10 to 60% of itself, and typically moves a centre by 0.1 eV, or by 0.3 for an early metal's d and 0.7 for a metal's p."}, "notes": ["Our DFT code projects the states on free atoms' orbitals, made orthogonal by Löwdin's method, and our own script averages over energy, so counts and shares are approximate.", "A shell's centre is the mean energy of the middle 80% of its filled states, over all its element's atoms, and its marks are the means around their 10% and 90% points. Its count includes its share of the bonds, so a formally empty shell has one too.", "What a shell has below the lowest energy that is counted, as in the 2s bands of N, O and F, is left out, so its count can be short.", "Energies are from the valence-band top, and states are counted down to −12 eV. A shell may have gaps between its marks, so its centre is a mean and needn't be a level. Weight in a distant band can pull a mark far out, and the centre too.", "The shares of the highest filled and the lowest empty state are means over any states that are degenerate with them. Those within 0.3 eV can differ, since a flatter band nearby can outweigh that state.", "The remaining notes are on the crystal's structure and ground state.", "In a crystal of molecules, the gap in r²SCAN+rVV10 was typically 35 to 45% narrower than by G₀W₀ in our tests."], "caution": "Some of these results are doubtful; see the notes after them.", "values": {"filled_shells": {"N 2p": {"electrons_per_atom": 4.0, "centre_eV": -7.08, "lower_mark_eV": -9.2, "upper_mark_eV": -4.2}, "H 1s": {"electrons_per_atom": 0.5, "centre_eV": -7.2, "lower_mark_eV": -9.2, "upper_mark_eV": -5.6}, "S 3p": {"electrons_per_atom": 1.2, "centre_eV": -5.61, "lower_mark_eV": -7.0, "upper_mark_eV": -4.1}, "O 2p": {"electrons_per_atom": 4.9, "centre_eV": -2.43, "lower_mark_eV": -6.5, "upper_mark_eV": -0.2}}, "shares_within_0.3_eV_of_the_valence_band_top_percent": {"O 2p": 97, "N 2p": 2, "the rest": 1}, "shares_within_0.3_eV_of_the_conduction_band_bottom_percent": {"H 1s": 46, "O 2p": 3, "N 2p": 2, "the rest": 48}, "shares_of_the_highest_filled_state_percent": {"O 2p": 97, "N 2p": 2, "the rest": 1}, "shares_of_the_lowest_empty_state_percent": {"H 1s": 47, "O 2p": 3, "N 2p": 2, "the rest": 49}}, "structure": {"cell": {"a": 5.569, "b": 5.554, "c": 8.439, "alpha": 71.4, "beta": 73, "gamma": 65.05}, "sites": [["N", "2i", 0.0659, 0.3645, 0.4867], ["N", "2i", 0.1866, 0.7149, 0.9132], ["H", "2i", 0.0054, 0.7404, 0.8879], ["H", "2i", 0.0801, 0.7176, 0.5019], ["H", "2i", 0.1837, 0.3662, 0.3667], ["H", "2i", 0.1829, 0.2522, 0.5808], ["H", "2i", 0.1805, 0.6799, 0.0407], ["H", "2i", 0.2262, 0.8924, 0.8559], ["H", "2i", 0.3434, 0.5564, 0.8662], ["S", "2i", 0.4154, 0.8762, 0.2749], ["O", "2i", 0.2953, 0.1676, 0.1907], ["O", "2i", 0.2852, 0.2063, 0.7641], ["O", "2i", 0.3227, 0.8382, 0.4621], ["O", "2i", 0.3372, 0.7035, 0.2128]], "relaxed_in": "r²SCAN+rVV10", "starting_structure": "a calculated one from the Materials Project"}, "ground_state": {"method": "r²SCAN+rVV10", "program": "our DFT code", "energy_above_hull_meV_per_atom": 45, "magnetic_order": "none"}, "notes_on_the_results": {"notes": ["The rest of the states lies in shells that aren't named, such as most elements' outer s, or in no orbital, as between the atoms. At the conduction-band bottom it is so large that the named shells are a poor description."]}, "run_times": {"this_property": ["Our DFT code, r²SCAN+rVV10 single point with density of states (28 atoms, 100 k-points, 924-point k-mesh for the density of states): 1.7 min on 16 vCPUs (Intel Xeon)."]}}